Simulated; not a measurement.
{"formula": "Cs2UAs2S6", "space_group": "C2/m", "property": "refractive index and optical absorption", "method": {"name": "r²SCAN+rVV10 by independent particles, moved to HSE06's gap, without excitons, local fields, phonons or spin–orbit coupling", "program": "dft", "known_error": "In our tests on 54 crystals with direct gaps over 1.2 eV, it missed the refractive index measured below the gap by 3% on average, while Abbe numbers were about a quarter too high, and absorption near the edge was often only half the measured."}, "notes": ["The onsets share the error of HSE06's gap. In our three tests on gaps that end in an empty f level, HSE06 without spin–orbit coupling lay 0 to 1.1 eV above the measured optical gap.", "Coordinates of k are in the reciprocal axes of the conventional cell.", "The remaining notes are on the crystal's structure and ground state.", "With spin–orbit coupling a gap in r²SCAN+rVV10 is usually too narrow, so it needn't be nearer the real one than the gap without."], "caution": "Some of these results are doubtful; see the notes after them.", "values": {"refractive_index_at_long_wavelengths": 2.37, "electronic_permittivity": 5.6, "refractive_index_at_589_nm": 2.94, "refractive_index_at_589_nm_by_polarisation": {"perpendicular to the bc plane": 2.43, "along c": 3.09, "along b": 3.24}, "birefringence_at_long_wavelengths": 0.256, "birefringence_at_589_nm": 0.81, "abbe_number": null, "onset_of_direct_absorption_at_1_per_μm_eV": 2.06, "onset_above_band_gap_eV": 0.24, "onset_of_direct_absorption_at_10_per_μm_eV": 2.21, "direct_absorption_at_589_nm_per_μm": 2.8, "efficiency_of_an_ideal_solar_cell_0.5_μm_thick_by_direct_absorption_percent": 18.9}, "structure": {"cell": {"a": 15.129, "b": 6.992, "c": 7.091, "beta": 113.33}, "sites": [["Cs", "4i", 0.2529, 0, 0.7802], ["U", "2a", 0, 0, 0], ["As", "4i", 0.4657, 0, 0.6329], ["S", "4i", 0.1645, 0, 0.2439], ["S", "8j", 0.0618, 0.2616, 0.8092]], "relaxed_in": "r²SCAN+rVV10", "starting_structure": "a calculated one from the Alexandria database"}, "ground_state": {"method": "r²SCAN+rVV10", "program": "dft", "energy_above_hull_meV_per_atom": 98, "magnetic_order": "none"}, "notes_on_the_results": {"notes": ["Every transition is moved up by 1.01 eV, which makes the least direct gap 1.99 eV, as in HSE06. The band gap in HSE06 is 1.82 eV, and without phonons nothing is absorbed between the two.", "The transition across r²SCAN+rVV10's least direct gap, at the zone-boundary point k = (1, 0, 0), is weak: its Kane energy 2|p|²/m is 0.02 eV, as a mean over polarisations. The first transition at that point whose mean Kane energy is 1 eV or more lies 2.43 eV higher.", "Some polarisation reaches 1 per μm at 2.02 eV, and at 2.50 eV all of them do, a spread of 0.48 eV. The first polarisation lies along b and the last at 37° from a, 90° apart.", "Up to 9 eV, the mean ε₂, smoothed by 0.1 eV, has 6 peaks, of which the lowest in energy and the most prominent are 3.4 at 2.7 eV, 4.0 at 3.4 eV, 4.6 at 4.5 eV and 8.5 at 5.7 eV.", "Light of 589 nm lies above the direct gap, so the index there is the real part of a complex one, which we haven't tested and which can change fast with the wavelength. The mean index rises by 0.3708 from 656 to 486 nm, for an Abbe number of 5.3, which doesn't count, since the crystal absorbs at or near those wavelengths.", "Sunlight (AM1.5G) offers 19.1 mA/cm² above the band gap of 1.82 eV, of which a film 500 nm thick on a mirror, with no reflection at its front, absorbs 13.6 by direct transitions. With only the radiative loss of a perfect absorber with that gap, a film's efficiency would be 18.9%. That is as uncertain as the absorption near the edge.", "The shift exceeds the gap that it corrects, so the strength of the absorption near the edge is uncertain. Local fields, which are strong in a molecule or a molecular ion, would lower the index most along its bonds, and can halve the birefringence. With an empty 5f shell, the real absorption can begin far under HSE06's gap. UO₃'s begins about 1 eV under it (Wei et al., Chem. Sci. 16, 6744, 2025), and uranyl salts absorb from 2.5 eV (Skrodzki et al., Sci. Rep. 8, 11629, 2018), though our HSE06 gives UO₂F₂ a gap of 5.0 eV. If p, d or f levels of uranium form a band edge, spin–orbit coupling mixes them, which can brighten a weak or forbidden transition, though not one that parity forbids, and can shrink the spread between polarisations. r²SCAN+rVV10 misplaces the f levels of uranium, so the transitions from or to them are unreliable.", "Spin–orbit coupling, which is left out, narrows the least direct gap by 0.24 eV, and may move the onsets by as much. The absorption at 589 nm could then be much stronger.", "The remaining notes are on the crystal's structure and ground state.", "At its size, the gap in r²SCAN+rVV10 is typically 20 to 40% too narrow, by our tests, and can be under half the real one."]}, "run_times": {"this_property": ["HSE06 single point with band energies (11 atoms, 48 k-points, bands at 3 k-points): 3.5 min on 16 vCPUs (Intel Xeon).", "r²SCAN+rVV10 single point with independent-particle optics (11 atoms, 96 k-points, 48-point k-mesh for the optics, 122 bands, k·p interpolation between the k-points): 1.8 min on 4 vCPUs (Intel Xeon).", "r²SCAN+rVV10 single point with independent-particle optics (11 atoms, 96 k-points, 1 k-point for the optics, 31 empty bands): 23 s on 16 vCPUs (Intel Xeon).", "Together these used 69 vCPU-minutes."]}}